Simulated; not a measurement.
{"step": "Mo(C6H6)2* → Mo(C6H6)* + C6H6*", "covered_by": "NH*, 8 in the cell, or 4.6 a nm²", "abbreviations": {"C6H6": "benzene, C6H6"}, "face": "Mo(110)", "about": "Part of a network of reactions for the thermal atomic layer deposition of Mo on itself. The slab was cut from the crystal at rev-vdW-DF2's lattice (a = 3.149 Å), and is 6.7 Å thick, with its lowest 50% of atoms held. In rev-vdW-DF2's tests of this slab with Cl, CO and an adatom, a finer k-mesh than the energies' moved an energy of adsorption by up to 0.03 eV (1.5%), a wider cell (where the site was the same) by 0.02 eV (0.8%), and more held layers by 0.02 eV (0.9%), where the percentages are of those energies' mean size. ", "method": "Plane-wave PAW DFT in our DFT code. rev-vdW-DF2 made the structures and vibrations, from starts that learned potentials proposed, and r²SCAN+rVV10, optB88-vdW and RPBE are single points on those structures. optB88-vdW is close kin to rev-vdW-DF2, so their agreement shows little. RPBE has no dispersion, so it binds large fragments too weakly, to the slab and to each other. A star marks what is adsorbed. Energies are electronic, with no zero-point energy unless they say so. PET-MAD ran with D3 dispersion. The slab is Mo100, with its lowest 50 atoms held, in a cell of 1.75 nm² by 27.5 Å, with a dipole correction. Its k-mesh is 2×2 shifted for structures and 3×3 for energies, which are extrapolated from a Gaussian smearing of 0.2 eV. Each energy had a search for lower electronic states. rev-vdW-DF2's also tested for a magnet, and the other methods have spin only where it found one. In a bond or a structure the slab's atoms are marked (s) and the layer's (l), and z is from the slab's highest atom under the layer alone. Atoms count as bonded within 1.22 times the sum of their covalent radii plus 0.1 Å, and hollows of different stacking aren't told apart. Wavenumbers are with the slab held still, so by the reduced mass the stretch of a bond to one of its atoms is too low, by up to about half where that atom is much the lighter. The layer is held still too, so the stretch of a heavy atom's bond to one of its light atoms can be several times too low. The layer's copies are spectators, and whatever the equation names is added to them. Every structure has that same count, which stay whole on the slab but are arranged anew, and its energy is taken against the layer alone, as its own search arranged it, which needn't be the lowest way. What is added can squeeze the spectators into the rest of a small cell, which can cost more than on a wide face at this coverage. Only a metal atom that is added, bare or in a complex, may bond to spectators, and not if one of its ligands is their like. Any other bond to one counts as another species, and so as another step. Whether such a layer would form, or last at a process's temperature, isn't tested here. Each reactant and product is at its lowest found, in a cell of its own with the whole layer. But Mo(C6H6)2* was sought by landing the free molecule, so a lower form may lie behind a barrier. A path may pass through such a form, and the values still count from the given one.", "the_layer_alone_in_rev-vdW-DF2": {"copies_by_their_bonds": {"N to 3 Mo": 6, "N to 4 Mo": 2}}, "search": "The learned potential PET-MAD began 64 scans, tried tops in 48 further arrangements of the spectators, and refined the lowest. DFT tried 2 of its lowest paths, and a lower one may exist. Moves between sites, of the spectators too, are taken to be faster than the step.", "known_errors": ["Against 15 barriers of small molecules on Ru, Rh, Ir and NiAl, derived from measurements (three are those of functionals that match molecular beams, one of them RPBE), the mean absolute error was 0.41 eV (46% of the mean size) in rev-vdW-DF2, 0.50 (55%) in r²SCAN+rVV10, 0.35 (39%) in optB88-vdW and 0.16 (18%) in RPBE. On average rev-vdW-DF2 put the 7 from the gas 0.56 eV (77%) too low, the 5 splittings on the surface 0.29 eV (31%) too low and the 3 recombinations 0.28 eV (22%) too high. In rev-vdW-DF2, 29 differences between them of over 0.2 eV (0.87 on average) were 58% off, and 86% had the right sign. So rev-vdW-DF2 missed our pass mark (0.2 eV and 25%, with differences under 50% off and 85% right in sign). RPBE met it. Trends between faces are barely tested. No measured case had a halogen, a precursor or a large ligand, or was on Mo or a silicide.", "In all 26 whole reactions that were checked against tabulated enthalpies (of metal halides, carbonyls and RuO₄), all four methods put the way from the gaseous precursor to the film too far uphill, by a mean 1.6 to 1.9 eV a molecule (47% to 57% of the mean size). Their spread doesn't show this error, and how it's shared among the steps is unknown.", "That check is of clean faces. Among spectators only two values were checked, water's binding among O on Ru and CO's barrier to burning among O on Rh (with 0.44 of a layer, against the measured 0.5), and the mean absolute error was 0.18 eV (20% of the mean size) in rev-vdW-DF2, 0.33 (37%) in r²SCAN+rVV10, 0.18 (21%) in optB88-vdW and 0.27 (30%) in RPBE. These are too few for a pass.", "A lower arrangement may exist. A fragment that is no step's reactant has seldom had such a start.", "Of 161 random states and tops on covered faces, a search twice as long from another seed found one lower by over 0.1 eV for 29 (18%), by 1.12 eV at most, and only a higher one for 25. It found one for 1 of the 2 that had none.", "In 14 random cases with no spin in the narrower cells, VASP's r²SCAN+rVV10 gave the saddles' heights over their two ends within 0.008 eV of this program's on average (1.0% of their mean size), and 0.04 eV at worst."], "outcome": "The top is a saddle that was converged on DFT's forces, with a negative curvature along its mode. DFT relaxations from its two sides gave the structures before and after it. Those could stop at 0.05 eV/Å, so either may be a shelf and no true minimum. The saddle's mode hardly changes the reacting Mo–C distance, so it's mainly another motion, such as a turn, a slide or an approach to the slab.", "top_above_the_reactants_eV": {"covered": {"rev-vdW-DF2": 1.17, "r²SCAN+rVV10": 1.21, "optB88-vdW": 1.07, "RPBE": 1.2, "range": "0.14 eV, 12% of their mean size (0.14 eV without RPBE)"}}, "top_above_the_free_molecule_eV": {"covered": {"rev-vdW-DF2": -0.26, "r²SCAN+rVV10": -0.4, "optB88-vdW": -0.22, "RPBE": 1.78, "range": "2.18 eV, 328% of their mean size (0.18 eV without RPBE)", "signs": "differ, but only by RPBE's"}}, "rates": {"about": "By transition-state theory, at kT/h over the highest in free energy of the top and the two sides, with no tunnelling, diffusion or count of equivalent paths. Where two fragments meet, a constant is per site, and is to be multiplied by both coverages. The adsorbate's atoms vibrate harmonically on a rigid slab, with imaginary modes and those under 50 cm⁻¹ raised to that, which understates the entropy of what is loosely bound. They leave out the layer's own vibrations and the entropy of its arrangements. The products apart have no energy here, so no rise to them is counted.", "°C": [200, 300, 400], "forward": {"rev-vdW-DF2_zero_point_change_to_the_top_eV": -0.05, "rev-vdW-DF2_prefactor_over_the_top_at_300_°C_per_s": "5.0e+12", "log10_rate_constant_per_s": {"rev-vdW-DF2": [0.7, 2.8, 4.3], "r²SCAN+rVV10": [0.3, 2.5, 4.0], "optB88-vdW": [1.7, 3.7, 5.0], "RPBE": [0.4, 2.6, 4.1], "range": [1.4, 1.2, 1.0], "range_without_RPBE": [1.4, 1.2, 1.0]}}, "from_the_gas": {"about": "Of an ideal gas that is trapped at every collision, and then either leaves or takes this step, on 15 sites a nm². It assumes a free way to where the path begins, which may be a ready hole in the layer, so the real chance may be orders of magnitude lower.", "collisions_per_site_and_s_at_10_Pa": [5100.0, 4600.0, 4300.0], "log10_chance_per_collision_if_the_way_in_is_free": {"rev-vdW-DF2": [-0.3, -0.7, -1.0], "r²SCAN+rVV10": [0.0, -0.1, -0.3], "optB88-vdW": [-0.6, -1.0, -1.3], "RPBE": [-21.8, -18.6, -16.3], "range": [21.8, 18.5, 16.0], "range_without_RPBE": [0.6, 0.9, 1.0]}}}, "in_rev-vdW-DF2": {"apart": {"Mo(C6H6)2*": "C to 1 Mo (×4); C to 2 Mo; C to 3 Mo"}, "along_the_path": {"before": {"eV_against_the_top_on_the_structures_mesh": -0.1, "parting_Mo1–C4_Å": 2.13, "bonded": "C to 2 Mo (×4); C to 1 Mo (×2)"}, "top": {"eV_against_the_top_on_the_structures_mesh": 0.0, "parting_Mo1–C4_Å": 2.19, "bonded": "C to 2 Mo (×3); C to 1 Mo (×3)"}, "after": {"eV_against_the_top_on_the_structures_mesh": -2.72, "parting_Mo1–C4_Å": 4.15, "bonded": "Mo to 3 Mo; C to 2 Mo (×4); C to 1 Mo (×2); Mo to a spectator's N"}}, "at_the_top": {"bonds_to_the_slab_Å": {"C2–Mo(s)": [2.62, 2.63], "C4–Mo(s)": [2.26], "C6–Mo(s)": [2.27, 2.54], "C8–Mo(s)": [2.52, 2.56], "C10–Mo(s)": [2.27], "C12–Mo(s)": [2.44]}, "own_bonds_Å": {"Mo1–C4": 2.19, "C2–C4": 1.45, "Mo1–H5": 2.1, "C4–H5": 1.15, "Mo1–C6": 2.36, "C4–C6": 1.49, "Mo1–H7": 1.94, "C6–H7": 1.16, "C6–C8": 1.47, "C8–C10": 1.43, "C2–C12": 1.43, "C10–C12": 1.45, "Mo1–C14": 2.23, "Mo1–C16": 2.21, "C14–C16": 1.43, "Mo1–C18": 2.23, "C16–C18": 1.43, "Mo1–C20": 2.25, "C18–C20": 1.43, "Mo1–C22": 2.24, "C20–C22": 1.43, "Mo1–C24": 2.24, "C14–C24": 1.43, "C22–C24": 1.43}, "bader_charge_e": -0.94, "bader_charges_e": {"Mo1": 0.97, "C2": -0.15, "C4": -0.41, "C6": -0.36, "C8": -0.18, "C10": -0.17, "C12": -0.17, "C14": -0.14, "C16": -0.14, "C18": -0.14, "C20": -0.15, "C22": -0.14, "C24": -0.13}, "work_function_eV": {"the_layer_alone": 3.69, "with_it": 3.55}, "wavenumbers_cm-1": "55i 36 51 60 77 85 94 137 165 215 257 319 340 366 382 396 413 419 449 459 519 550 563 576 601 608 653 676 715 774 786 792 795 803 821 828 833 860 906 929 955 967 975 980 988 1093 1107 1108 1109 1113 1173 1286 1296 1317 1340 1368 1388 1397 1401 1402 1448 1452 1489 2321 2395 3043 3046 3063 3068 3071 3074 3075 3083 3093 3104", "to_the_nearest_spectators_Å": ["H7–N(l) 2.43", "H23–H(l) 2.50", "Mo1–H(l) 2.88"]}}, "notes": ["The clean face's top is no saddle.", "The two faces' tops are bound in unlike ways, so their difference includes a change of path.", "In RPBE the reactant lies above the free molecule at this structure, so barriers and rates from that state mean little there."], "doubts": ["The barrier to getting through the layer from the gas has no estimate here, and may be what limits this step."], "run_times": ["a search for a fragment's layers with the learned potential PET-MAD (158 atoms): 1,638 s on 16 vCPUs (AMD EPYC).", "anneals by molecular dynamics, and relaxations with a learned potential, and not DFT (116 atoms): 90 s on one shared H100.", "relaxations with a learned potential, and not DFT (116 atoms): 1 s on one shared H100.", "rev-vdW-DF2 relaxation of a slab in our DFT code, 4 runs (116 atoms): 128 to 155 s each on 16 vCPUs (AMD EPYC).", "rev-vdW-DF2 single point on a slab in our DFT code, with a search for lower electronic states, 2 runs (116 atoms): 69 to 354 s each on 16 vCPUs (AMD EPYC, Intel Xeon).", "a search for a fragment's poses with the learned potential PET-MAD (125 atoms): 539 s on 16 vCPUs (AMD EPYC).", "a search for a step's saddles with the learned potential PET-MAD, 2 runs (125 to 141 atoms): 6,118 to 6,172 s each on 16 vCPUs (AMD EPYC, Intel Xeon).", "a search for a fragment's poses among spectators with the learned potential PET-MAD (141 atoms): 647 s on 16 vCPUs (AMD EPYC).", "rev-vdW-DF2 search for a saddle and its ends in our DFT code, with the learned potential PET-MAD choosing the steps (141 atoms): 6,991 s on 16 vCPUs (Intel Xeon).", "a run of our DFT code that needed more memory, 2 runs (116 to 141 atoms): 274 to 736 s each on 16 vCPUs (AMD EPYC, Intel Xeon).", "rev-vdW-DF2 single point on a slab in our DFT code, with a search for lower electronic states, 2 runs (116 to 141 atoms): 719 to 814 s each on 32 vCPUs (Intel Xeon).", "r²SCAN+rVV10 single point on a slab in our DFT code, with a search for lower electronic states, 2 runs (116 to 141 atoms): 597 to 1,012 s each on 16 vCPUs (Intel Xeon).", "optB88-vdW single point on a slab in our DFT code, with a search for lower electronic states, 2 runs (116 to 141 atoms): 120 to 161 s each on 16 vCPUs (AMD EPYC).", "RPBE single point on a slab in our DFT code, with a search for lower electronic states, 2 runs (116 to 141 atoms): 95 to 137 s each on 16 vCPUs (AMD EPYC).", "rev-vdW-DF2 force constants of an adsorbate by finite differences in our DFT code, 5 runs (141 atoms): 1,540 to 4,243 s each on 16 vCPUs (AMD EPYC, Intel Xeon)."]}